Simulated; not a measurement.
{"series": "Kinks in the step along [1-11] on Mo(110)", "what_changes": "the kinks' spacing", "about": "These values are gathered from the members' own records, and the series may have further members that aren't given here. A pair of members is compared in the methods that have both. The methods disagree on it if two put it in opposite orders, each by more than any stated margin, and it's otherwise too close to tell if one is within that margin. Signs are counted likewise. A percentage is null where the mean size is within the margin. Agreement between methods doesn't show that they're right.", "quantities": [{"quantity": "the kink's energy, in meV", "methods_and_checks": ["Single points in VASP on PBEsol's structures, each stretched to the method's own bulk lattice, at 0 K and with no reconstruction. The slabs are about 12.5 Å thick, with 0.3 eV of smearing. The method missed our check against ten measured kink energies: r²SCAN+rVV10 was within about 35% on Cu, Ag and Ni, up to 53% high on Pt, and far off on Pb. It was far off on TiN too, in a comparison that isn't like for like."], "members": [{"member": "8.1 Å", "r²SCAN+rVV10": 319.0, "PBEsol": 305.0, "RPBE": 267.0, "LDA": 313.0}, {"member": "10.8 Å", "r²SCAN+rVV10": 330.0, "PBEsol": 312.0, "RPBE": 275.0, "LDA": 318.0}], "agreement": {"margin": 15.0, "all methods": {"on_each_member's_sign": {"agree": 2, "disagree": 0}, "on_each_pair's_order": {"agree": 0, "disagree": 0, "too_close_to_tell": 1}}, "PBEsol against r²SCAN+rVV10": {"on_each_member's_sign": {"agree": 2, "disagree": 0}, "on_each_pair's_order": {"agree": 0, "disagree": 0, "too_close_to_tell": 1}, "mean_difference": -16.0, "mean_absolute_difference_as_percent_of_the_mean_size": 4.9, "mean_absolute_difference_in_changes_between_members_as_percent_of_their_mean_size": null}, "RPBE against r²SCAN+rVV10": {"on_each_member's_sign": {"agree": 2, "disagree": 0}, "on_each_pair's_order": {"agree": 0, "disagree": 0, "too_close_to_tell": 1}, "mean_difference": -53.5, "mean_absolute_difference_as_percent_of_the_mean_size": 16.5, "mean_absolute_difference_in_changes_between_members_as_percent_of_their_mean_size": null}, "LDA against r²SCAN+rVV10": {"on_each_member's_sign": {"agree": 2, "disagree": 0}, "on_each_pair's_order": {"agree": 0, "disagree": 0, "too_close_to_tell": 1}, "mean_difference": -9.0, "mean_absolute_difference_as_percent_of_the_mean_size": 2.8, "mean_absolute_difference_in_changes_between_members_as_percent_of_their_mean_size": null}}}]}